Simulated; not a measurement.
{"film": "Cu", "face": "Cu(111)", "precursor": "Cu(dmap)2", "co_reactants": ["SiH4"], "abbreviations": {"Hdmap": "1-dimethylamino-2-propanol, C5H13NO", "dmap": "1-dimethylamino-2-propoxide, C5H12NO"}, "about": "A calculated cycle of thermal atomic layer deposition (ALD), in growth on one face of the film itself, so it says nothing of nucleation on another material. Its values are calculated, and use a measurement only where they say so. The precursor and the process may never have been tried, and volatility wasn't calculated. * marks an adsorbed species, (g) a gas and (s) a solid. Formulas show which atoms are joined, and no multiple bonds.", "caveat": "In rev-vdW-DF2's tests of this slab with Cl, CO and an adatom, a finer k-mesh than the energies' moved an energy of adsorption by up to 0.02 eV (1.4%), a wider cell (where the site was the same) by 0.03 eV (2.2%), and more held layers by 0.04 eV (3.0%), where the percentages are of those energies' mean size.", "series": ["Thermal ALD on Cu(111) with SiH4, in which the metal's precursor changes", "Thermal ALD on Cu(111) from Cu(dmap)2, in which the co-reactant changes", "Thermal ALD from Cu(dmap)2 and SiH4, in which the film or its face changes"], "conditions": "Cu(dmap)2 at 10 Pa for 2 s, then SiH4 at 100 Pa for 10 s, each followed by 5 s in vacuum.", "method": {"slab": "The slab was cut from the crystal at rev-vdW-DF2's lattice (a = 3.608 Å), and is 6.2 Å thick, with its lowest 50% of atoms held.", "dft": "Plane-wave PAW DFT in our DFT code. Each adsorbed fragment and each step was calculated alone on a slab about 11 to 14 Å wide. Learned potentials proposed poses and paths, and rev-vdW-DF2 gave the structures and the adsorbates' harmonic vibrations. r²SCAN+rVV10, optB88-vdW and RPBE are single points on those. optB88-vdW is close kin to rev-vdW-DF2, so their agreement shows little. RPBE has no dispersion, and can leave a molecule unbound on those structures, which acts as a false barrier to its landing, so its kinetics means little for bulky precursors.", "network": "The steps were listed by rule: the loss of each ligand, the scissions of small fragments, chosen transfers of H and of ligands, and the ways to volatile products. A step outside that list may be faster. A metal complex or silane that any of our cycles doses is taken only in the pose in which it lands, even where a step makes it on the face. Some have a form that is lower by 0.2 to about 2 eV, so such a step can be far too slow. A larger ligand breaks down only by the one or two routes that a rough search with the learned potential PET-MAD found easiest, and takes H in one order. That choice matters: for one Ru precursor, adding other cycles' carbon fragments cut the growth 7 to 600 times, and the precursor's own deposition thousands of times.", "rates": "Harmonic transition-state theory, on the adsorbates' own modes less a saddle's lowest, with those under 50 cm⁻¹ raised to that, and ideal gases with their full entropy. There's no tunnelling, and equivalent paths count once. Diffusion and a molecule's landing in its adsorbed state are assumed to have no barrier. An atom joins or leaves a solid, with no barrier, as a bare adatom. On a flat face a lone one usually lies well above the solid, so the last ligand may leave more easily at a real step or island. A metal atom can also do so with one of the face's O, as at a kink, and in a further run with one halogen. Either can give etching, which may or may not be real. Where DFT's layers of a compound film's own elements, or of Al or Zn, gather into islands, atoms also pass straight between those and the solids, which can speed etching as well as growth, though a step's values are a lone adatom's. Other atoms first have to leave theirs.", "simulation": "Our own mean-field rate equations, with 15 sites a nm² and nothing fitted to measurements, ran from the clean face for up to 100 cycles. Residues can go on building up for thousands, so even a growth that isn't marked as still changing may later fall, or stop. By-products never return, one with a metal, Si or B but no C or H leaves no faster than its vapour pressure in that functional allows (where it isn't also a reactant, and the calculated solids and 100 Pa of O2 can make it up; RPBE's is often many powers of ten above the others', and can give false etching), and the face keeps its structure. In a cycle, residues stay on top and block the face, and a solid that their chemical potentials favour is only noted. The precursor was also run by itself, on the steps that all its cycles on this face share, and once more with its metal's carbides, nitrides, oxides and phosphides free to grow and one atomic layer of the film within reach. Any carbon of its own can also become graphite, with no barrier, in a third such run, and in no other. In those three its own O, and its N except on a nitride, are crowded as its other fragments are. No other solid has a surface of its own, so the model can miss the growth of an oxide that ends a real window. The cycles ended sooner only where they repeated exactly, or were very slow to integrate. Any others are marked as still changing if their deposit varied by over 5% plus 0.005 atoms a nm² in the last 30, unless they swing. A swing's mean can depend on the time steps. Si or B that nothing takes up stays adsorbed, so its dose limits itself by assumption. Bare foreign adatoms that are under 1e-20 a site name no solid, unless the face also holds islands of them, or bare carbon chains.", "crowding": "A fragment's binding weakens as in DFT's layers of it, or of one with the same two or more atoms other than H, and steeply beyond the densest, which a small cell can make too sharp for a large ligand. Any other, and NH3, is raised by the layer's spreading pressure times its van der Waals footprint, and if it's volatile by at most its binding. Any attraction in DFT's layers is left out, unless single atoms gather into islands. A gas with a calculated vapour pressure counts as volatile above 1e-4 Pa, a sharp switch that can itself start or stop the growth. Only this cycle's own layers lend their curves, so another cycle on this face may crowd the same fragment differently. A molecule that may lie on top of the layer takes almost no room, so one that evaporates slowly can pile up past a layer. A metal complex's saddle is raised as its reactants are, and any other by the mean of its two sides. There are no hydrogen bonds between unlike species, so NH3 and H2O are hindered too much. In 5678 of our rev-vdW-DF2 calculations of a fragment or a saddle in a layer of another, made after this rule was chosen, the mean rise was 0.52 eV, and 0.80 eV by this rule, whose mean error was 0.50 eV (77% of the rises' mean size). 40% of those layers were of O, CO, Cl or F, and 75% on pure metals. A full layer can jam, since a step's products need their whole size in it, which can give a false lack of growth. Growth can be very sensitive to those sizes: making one residue 7% smaller cut one cycle's a hundredfold, and giving fragments that differ only in H their own sizes, in place of one, moved some onsets by over 200 K, in several functionals alike. The model also assumes that H crowds only H, that bare metal atoms crowd only each other, that a co-reactant's own O, N, halogen, Si, B, Al or Zn species crowd only each other (but for O beside a halide or oxide precursor), and that all the rest crowd each other. In DFT's layers those groups do crowd each other. The assumption stands in for a real layer's defects and for reactions on top of it, so the groups' amounts can add up to more than a real face holds. One further run has a single group. Where a layer was calculated in two cells, and its lone fragment binds more strongly in the wider one than in the narrower, that gain is left out, as is any smaller repulsion."}, "checks_against_measurements": ["This model missed our pass mark against published processes (70% of each outcome right, and temperatures within 50 K, better than guessing their median and 75% in order). So did an earlier version, whose cases guided its changes. It ran at its own doses, on flat faces, and is fitted to no case, but wasn't built blind to any. Growth counted, self-limited or not, at any temperature that the paper tried, unless one foreign solid stayed favoured. The figures are rev-vdW-DF2's. Its new cases are too few for a pass. Of 6 processes that grew the metal, it grew it in 3, but all of those are just old cases with one more dose. In 6 that grew an oxide or a nitride, it grew no metal, but nothing else either. For 7 precursors, its temperatures of decomposition were a mean 219 K from the published ones (42% of the absolute temperature; +162 K with its sign), or 120 K (23%; +40 K) if their carbon can become graphite, against 85 K for guessing their median. Many of the published ones are only upper bounds, and one is disputed. On the old cases, which are no test of the changes, it grew the metal in 19 of the 24 that did (RPBE in 4, and rev-vdW-DF2 in 2 if every adsorbate crowds every other), and wrongly in 3 of the 11 that didn't. It was off by 78 K (16%; +58 K) in 18 lowest reported temperatures of growth, against 47 K for guessing, and by 267 K (50%; +255 K) in 8 of decomposition, or 126 K (24%; +37 K) with graphite, against 86 K. Temperatures outside 50 to 650 °C count as those ends, and without graphite 9 of the 15 precursors didn't decompose below 650 °C. Most of the processes that grew the metal burn the ligands of Ru, Rh or Ir, and none confirms the model's growth from a chloride, or of a silicide or an aluminide.", "The model also missed our pass mark on published processes for Co, Cu, Ni, Pt, W and four nitrides, with no silicide or aluminide among them. They were listed beforehand, but the model was then changed after runs on closely related cycles, and a few weren't calculated. In rev-vdW-DF2 it grew the metal in 13 of 15 that did (7 if every adsorbate crowds every other, and 4 in RPBE), though two of those were only a Cu precursor's own decomposition. The count stayed at 13 until more of nitrogen's steps were added, which made it 14, but that came after these results had been seen, so the gain is no test. It grew the metal in just 2 of 12 more that had been set aside as poorer tests. It grew a conducting nitride in 2 of 10 that did, and only from 450 °C. Of 28 that gave an oxide, another nitride or nothing, it wrongly grew the conductor in 11 (4 with that crowding), and nothing in 14. With O₂ or O₃ as the only co-reactant, all 12 processes of Co, Cu, Ni and W really gave oxides, but it gave the metal in 7. It was off by a mean 122 K (23% of the absolute temperature; +89 K with its sign) in 11 lowest reported temperatures of growth, most of all on the nitrides, against 79 K for guessing their median. In 11 temperatures of decomposition, many only bounds and none on Cu or Ni, it was off by 264 K (51%; +264 K), or 135 K (26%; +84 K) with graphite, against 66 K. Those figures count as 650 °C the 2 that didn't grow below that, and the 7 that didn't decompose (1 with graphite).", "Against the tabulated enthalpies of 26 whole reactions of 12 precursors (halides, carbonyls and RuO₄), for each molecule of precursor, the mean absolute error was 1.57 eV (47% of the mean size) in rev-vdW-DF2, 1.59 (47%) in r²SCAN+rVV10, 1.94 (57%) in optB88-vdW and 1.76 (52%) in RPBE. Every one was too far uphill in every method, so the methods' spread doesn't show this error. VASP repeated three of them in all but RPBE, and was a further 0.05 to 0.36 eV uphill (2% to 13% of the error). In rev-vdW-DF2, 93 differences between them of over 0.3 eV (5.1 on average) were 15% off, and 95% had the right sign. So rev-vdW-DF2 missed our pass mark (0.5 eV and 15%). For 3 that burn two precursors' ligands, the mean absolute error was 5.53 eV (8.9% of the mean size) in rev-vdW-DF2, 4.46 (7.1%) in r²SCAN+rVV10, 5.67 (9.1%) in optB88-vdW and 4.88 (7.8%) in RPBE. So rev-vdW-DF2 missed our pass mark (the same).", "Against 15 barriers of small molecules on Ru, Rh, Ir and NiAl, derived from measurements (three are those of functionals that match molecular beams, one of them RPBE), the mean absolute error was 0.41 eV (46% of the mean size) in rev-vdW-DF2, 0.50 (55%) in r²SCAN+rVV10, 0.35 (39%) in optB88-vdW and 0.16 (18%) in RPBE. On average rev-vdW-DF2 put the 7 from the gas 0.56 eV (77%) too low, the 5 splittings on the surface 0.29 eV (31%) too low and the 3 recombinations 0.28 eV (22%) too high. In rev-vdW-DF2, 29 differences between them of over 0.2 eV (0.87 on average) were 58% off, and 86% had the right sign. So rev-vdW-DF2 missed our pass mark (0.2 eV and 25%, with differences under 50% off and 85% right in sign). RPBE met it. Trends between faces are barely tested. No measured case had a halogen, a precursor or a large ligand, or was on Mo or a silicide.", "Against 9 binding energies of H, O and small molecules on Ru, Rh and Ir, derived from measurements, the mean absolute error was 0.33 eV (29% of the mean size) in rev-vdW-DF2, 0.49 (43%) in r²SCAN+rVV10, 0.33 (29%) in optB88-vdW and 0.29 (25%) in RPBE. In rev-vdW-DF2, all of them were too strong. RPBE's error is mostly that of NH₃ and two alkanes, which it binds too weakly or not at all. In rev-vdW-DF2, 7 differences between them of over 0.2 eV (0.61 on average) were 25% off, and 100% had the right sign. So rev-vdW-DF2 missed our pass mark (0.2 eV and 25%, with differences under 50% off and 85% right in sign). Trends between faces are barely tested. No measured case had a halogen, a precursor or a large ligand, or was on Mo or a compound."], "this_network": {"fragments": 95, "steps": {"with a saddle": 145, "with no saddle on their lowest proposed path": 1, "with an estimated top": 1, "left out for want of a value": 1}, "layers": 20, "left_out": ["SiH3OCH(CH2N(CH3)2)(CH3)* → dmap* + SiH3*"]}, "how_steps_are_given": "Each functional's list is the reaction energy and the barrier (electronic, in eV), and log10 of the rate constant per second at 200, 300 and 400 °C. All are for the bare face, and count from reactants that lie apart, so crowding changes them. A rate is the constant times each reactant's coverage, and a landing's is for one site at its dose's pressure. The bonds and the prefactor are rev-vdW-DF2's, and the prefactor goes with the electronic barrier at 300 °C. The lists of fastest steps rank only scissions, chosen transfers and desorption, and not additions or most other reverse steps, which may be faster.", "cycle": {"simulation": "rev-vdW-DF2's at 50 °C", "outcome": "unlimited growth, with solid Si favoured", "its last cycle's balance for each Cu atom, to two figures, without traces but with side reactions, which an endless supply of gas can make huge": "Cu(dmap)2(g) → Cu(s) + 0.32 Hdmap(g) + 1.7 CH3N(CH3)CH2C(CH3)O(g) + 0.68 H2(g)", "route": "One closed route along that cycle's net flows, for one unit of Cu. Others run beside it, so its net reaction needn't be the balance. On balance this route takes up no SiH4.", "net": {"reaction": "Cu(dmap)2(g) → Cu(s) + 2 CH3N(CH3)CH2C(CH3)O(g) + H2(g)", "electronic energy, and free energy at 200, 300 and 400 °C with each gas at 1 bar, in eV": {"rev-vdW-DF2": [0.31, -1.78, -2.15, -2.52], "r²SCAN+rVV10": [0.69, -1.4, -1.77, -2.14], "optB88-vdW": [0.39, -1.7, -2.07, -2.44], "RPBE": [-0.35, -2.44, -2.81, -3.18]}, "agreement": "The functionals agree on the sign at 300 °C, where they differ by up to 1.04 eV, or 47% of its mean size.", "by_other_methods": {"about": "Enthalpy at 298 K, partly from measurement. The gases and the solid's free atoms are in each method, in Gaussians, with rev-vdW-DF2's vibrations. The atoms condense by their elements' measured enthalpies of sublimation (CRC Handbook, 2000), and a compound forms from its elements in rev-vdW-DF2. It has no spin–orbit coupling, whose lowering of a heavy atom would put deposition further downhill. No rate or simulation uses it. Against the tabulated enthalpies of 12 reductions of gaseous halides and oxides by H₂, the mean absolute error was 0.46 eV (20% of the mean size) in ωB97M-V, 0.55 (23%) in ωB97M(2) and 0.35 (15%) in CCSD(T). So ωB97M-V missed our pass mark (0.5 eV and 15%). On the 26 reactions by which the slabs' methods were checked, the mean absolute error was 0.72 eV (21% of the mean size) in ωB97M-V, 0.85 (25%) in ωB97M(2) and 0.32 (9.4%) in CCSD(T). On the 3 that burn ligands, the mean absolute error was 1.68 eV (2.7% of the mean size) in ωB97M-V, 1.68 (2.7%) in ωB97M(2) and 0.32 (2.1%) in CCSD(T) (on the 1 that gave a value). No scored case had Rh or Ir.", "enthalpy_at_25_°C_eV": {"ωB97M-V": 0.3, "ωB97M(2)": 0.35}}}, "doses": [{"dose": "Cu(dmap)2", "sum": "Cu(dmap)2(g) → Cu(s) + 2 CH3N(CH3)CH2C(CH3)O(g) + H2(g)", "steps": [{"step": "Cu(dmap)2(g) → Cu(dmap)2*", "rev-vdW-DF2": [-2.25, 0.0, 3.7, 3.7, 3.6], "r²SCAN+rVV10": [-2.65, 0.0, 3.7, 3.7, 3.6], "optB88-vdW": [-2.51, 0.0, 3.7, 3.7, 3.6], "RPBE": [0.02, 0.02, -2.1, -1.9, -1.8]}, {"step": "Cu(dmap)2* → Cu(CH3N(CH3)CH2C(CH3)O)(dmap)* + H*", "times": "2", "rev-vdW-DF2": [0.14, 0.81, 6.4, 7.6, 8.5], "r²SCAN+rVV10": [0.08, 0.78, 6.6, 7.8, 8.7], "optB88-vdW": [0.21, 0.86, 5.8, 7.1, 8.1], "RPBE": [-0.06, 0.95, 4.8, 6.4, 7.4], "bonds_at_the_saddle": "C–H 1.72 Å", "log10_prefactor": 14.7}, {"step": "Cu(CH3N(CH3)CH2C(CH3)O)(dmap)* → Cu(dmap)* + CH3N(CH3)CH2C(CH3)O*", "times": "2", "note": "Its lowest proposed path had no saddle. Any further barrier is the height of a pose on that path over the lowest one.", "rev-vdW-DF2": [0.1, 0.14, 11.6, 11.9, 12.1], "r²SCAN+rVV10": [0.0, 0.1, 12.1, 12.5, 12.7], "optB88-vdW": [0.13, 0.13, 11.3, 11.6, 11.9], "RPBE": [0.32, 0.37, 9.3, 10.0, 10.5], "log10_prefactor": 13.2}, {"step": "Cu(dmap)* → Cu* + dmap*", "rev-vdW-DF2": [0.28, 0.6, 7.0, 8.0, 8.8], "r²SCAN+rVV10": [0.29, 0.63, 6.6, 7.7, 8.5], "optB88-vdW": [0.26, 0.57, 7.2, 8.2, 8.9], "RPBE": [0.52, 0.63, 6.7, 7.8, 8.5], "bonds_at_the_saddle": "Cu–N 3.01 Å", "log10_prefactor": 13.3}, {"step": "Cu(dmap)* + dmap* → Cu(dmap)2*", "rev-vdW-DF2": [0.47, 0.73, 5.4, 6.7, 7.6], "r²SCAN+rVV10": [0.74, 0.88, 3.7, 5.3, 6.5], "optB88-vdW": [0.4, 0.66, 6.1, 7.3, 8.1], "RPBE": [0.17, 0.76, 5.1, 6.4, 7.4], "bonds_at_the_saddle": "Cu–O 2.57 Å", "log10_prefactor": 13.1}, {"step": "CH3N(CH3)CH2C(CH3)O* → CH3N(CH3)CH2C(CH3)O(g)", "times": "2", "rev-vdW-DF2": [0.86, 0.86, 9.5, 10.9, 11.9], "r²SCAN+rVV10": [1.2, 1.2, 5.9, 8.0, 9.4], "optB88-vdW": [1.0, 1.0, 8.0, 9.7, 10.9], "RPBE": [-0.52, 0.0, 13.0, 13.1, 13.1], "log10_prefactor": 18.5}, {"step": "2 H* → H2*", "rev-vdW-DF2": [0.37, 0.91, 4.5, 6.2, 7.4], "r²SCAN+rVV10": [0.67, 1.01, 3.6, 5.4, 6.7], "optB88-vdW": [0.27, 0.94, 4.3, 6.0, 7.2], "RPBE": [0.19, 0.94, 4.3, 6.0, 7.2], "bonds_at_the_saddle": "H–H 1.00 Å", "log10_prefactor": 14.2}, {"step": "H2* → H2(g)", "rev-vdW-DF2": [0.04, 0.04, 11.2, 11.1, 11.0], "r²SCAN+rVV10": [0.05, 0.05, 11.1, 11.1, 11.0], "optB88-vdW": [0.05, 0.05, 11.1, 11.0, 11.0], "RPBE": [-0.02, 0.0, 11.9, 11.6, 11.5], "log10_prefactor": 11.4}, {"step": "Cu* → Cu(s)", "reaction_energy_eV": {"rev-vdW-DF2": -0.81, "r²SCAN+rVV10": -0.97, "optB88-vdW": -0.76, "RPBE": -0.7}}]}]}, "competing_reactions": {"fastest_steps_of_each_reactant_and_ligand": {"Cu(dmap)2*": [{"step": "Cu(dmap)2* → Cu(dmap)* + dmap*", "rev-vdW-DF2": [-0.47, 0.26, 9.4, 9.9, 10.2], "r²SCAN+rVV10": [-0.74, 0.14, 10.6, 10.9, 11.1], "optB88-vdW": [-0.4, 0.27, 9.3, 9.8, 10.2], "RPBE": [-0.17, 0.59, 5.8, 6.9, 7.7], "bonds_at_the_saddle": "Cu–O 2.57 Å", "log10_prefactor": 12.1}, {"step": "Cu(dmap)2* → Cu(CH3N(CH3)CH2C(CH3)O)(dmap)* + H*", "values": "as above"}, {"step": "Cu(dmap)2* + H* → Cu(dmap)* + Hdmap*", "note": "Its top is the highest of several saddles.", "rev-vdW-DF2": [-0.18, 0.75, 6.0, 7.3, 8.2], "r²SCAN+rVV10": [-0.1, 0.9, 4.3, 5.9, 7.1], "optB88-vdW": [-0.13, 0.77, 5.6, 7.0, 8.0], "RPBE": [-0.28, 0.86, 4.8, 6.3, 7.4], "bonds_at_the_saddle": "Cu–O 1.95 Å, O–H 1.49 Å", "log10_prefactor": 13.8}, {"step": "Cu(dmap)2* → Cu(dmap)2(g)", "rev-vdW-DF2": [2.25, 2.25, -5.4, -1.3, 1.5], "r²SCAN+rVV10": [2.65, 2.65, -9.7, -4.8, -1.5], "optB88-vdW": [2.51, 2.51, -8.2, -3.6, -0.4], "RPBE": [-0.02, 0.0, 13.0, 13.1, 13.1], "log10_prefactor": 18.4}], "SiH4*": [{"step": "SiH4* → SiH3* + H*", "rev-vdW-DF2": [-0.46, 0.03, 13.0, 13.1, 13.1], "r²SCAN+rVV10": [-0.52, 0.01, 13.0, 13.1, 13.1], "optB88-vdW": [-0.45, 0.05, 13.0, 13.0, 13.1], "RPBE": [-0.47, 0.04, 13.0, 13.1, 13.1], "bonds_at_the_saddle": "Si–H 1.95 Å", "log10_prefactor": 13.3}, {"step": "SiH4* → SiH4(g)", "rev-vdW-DF2": [0.28, 0.28, 12.5, 12.9, 13.1], "r²SCAN+rVV10": [0.64, 0.64, 8.6, 9.7, 10.5], "optB88-vdW": [0.17, 0.17, 13.0, 13.1, 13.1], "RPBE": [-0.36, 0.0, 13.0, 13.1, 13.1], "log10_prefactor": 15.4}], "dmap*": [{"step": "dmap* → CH3N(CH3)CH2C(CH3)O* + H*", "rev-vdW-DF2": [0.72, 1.18, 2.8, 4.7, 6.1], "r²SCAN+rVV10": [0.82, 1.28, 1.8, 3.8, 5.3], "optB88-vdW": [0.74, 1.22, 2.4, 4.4, 5.8], "RPBE": [0.42, 1.1, 3.7, 5.4, 6.7], "bonds_at_the_saddle": "C–H 1.68 Å", "log10_prefactor": 15.1}]}, "the_precursor_alone": {"about": "One dose and purge of the precursor on the clean face at 400 °C, in rev-vdW-DF2's simulation.", "gases_given_off_less_taken_up_per_nm2": {"CH3N(CH3)CH2C(CH3)O(g)": 250000, "Cu(dmap)2(g)": -120000, "H2(g)": 120000, "Hdmap(g)": 360}, "left_on_each_nm2": {}, "one_of_its_routes": "Cu(dmap)2(g) → Cu(s) + 2 CH3N(CH3)CH2C(CH3)O(g) + H2(g)", "steps": [{"step": "Cu(dmap)2(g) → Cu(dmap)2*", "values": "as above"}, {"step": "Cu(dmap)2* → Cu(dmap)* + dmap*", "values": "as above"}, {"step": "Cu(dmap)* → Cu* + dmap*", "values": "as above"}, {"step": "dmap* → CH3N(CH3)CH2C(CH3)O* + H*", "times": "2", "values": "as above"}, {"step": "CH3N(CH3)CH2C(CH3)O* → CH3N(CH3)CH2C(CH3)O(g)", "times": "2", "values": "as above"}, {"step": "2 H* → H2*", "values": "as above"}, {"step": "H2* → H2(g)", "values": "as above"}, {"step": "Cu* → Cu(s)", "values": "as above"}]}, "by_thermodynamics": {"about": "Each reactant's most favourable overall reaction by itself or with the film, whatever its rate, among the calculated solids and this network's gases, by rev-vdW-DF2's free energy at 300 °C.", "Cu(dmap)2": {"reaction": "Cu(dmap)2(g) → Cu(s) + 3 C(s) + CO2(g) + N2(g) + 6 CH4(g)", "electronic energy, and free energy at 200, 300 and 400 °C with each gas at 1 bar, in eV": {"rev-vdW-DF2": [-3.91, -9.41, -10.43, -11.43], "r²SCAN+rVV10": [-3.74, -9.24, -10.25, -11.26], "optB88-vdW": [-3.98, -9.49, -10.5, -11.51], "RPBE": [-5.63, -11.13, -12.14, -13.15]}, "agreement": "The functionals agree on the sign at 300 °C, where they differ by up to 1.89 eV, or 17% of its mean size."}, "SiH4": {"reaction": "15/4 Cu(s) + SiH4(g) → 1/4 Cu15Si4(s) + 2 H2(g)", "electronic energy, and free energy at 200, 300 and 400 °C with each gas at 1 bar, in eV": {"rev-vdW-DF2": [-0.49, -1.08, -1.19, -1.31], "r²SCAN+rVV10": [-0.6, -1.19, -1.3, -1.42], "optB88-vdW": [-0.25, -0.84, -0.95, -1.07], "RPBE": [-0.31, -0.9, -1.01, -1.13]}, "agreement": "The functionals agree on the sign at 300 °C, where they differ by up to 0.35 eV, or 31% of its mean size."}}, "decomposition_in_the_gas": {"method": "Single points in Gaussian bases in our DFT code, on PBE0-D3(BJ) structures, for the single steps that a search with the learned potential OrbMol-v2 found likeliest. Saddles have transition-state theory's rates, and bonds that break without one a ceiling, from rejoining at every collision. The rates are for 10 Pa of the vapour in 100 Pa of N2, and are forward ones alone, so less is lost where the products rejoin. Surfaces, chains and routes of several steps aren't counted, and can be far faster. Against 5 measured rates of silanes' and aluminium alkyls' eliminations at high pressure, the rates were off by a mean factor of 18.1 in ωB97M-V, 19.8 in PBE0-D3(BJ) and 86.0 in r²SCAN-D4. As free-energy barriers, in ωB97M-V, 8 differences between them of over 0.2 eV (0.68 on average) were 29% off, and 100% had the right sign. So ωB97M-V missed our pass mark (tenfold, with differences under 50% off and 85% right in sign). No transition metal's rate was checked, nor the slowing at low pressure. These rates aren't in the simulation.", "Cu(dmap)2": {"fastest_at_400_°C": "Cu(dmap)2 → CuH(dmap) + CH3N(CH3)CH2C(CH3)O", "log10 of the calculated channels' forward rate per second at 200, 300 and 400 °C": {"ωB97M-V": [-3.4, -0.4, 1.7], "PBE0-D3(BJ)": [-2.5, 0.4, 2.4], "r²SCAN-D4": [-1.3, 1.3, 3.2], "ωB97M(2)": [-3.2, -0.2, 1.9]}}, "SiH4": {"fastest_at_400_°C": "SiH4 → SiH2 + H2", "doubts": ["This molecule is one of the check's. At 837 °C and high pressure, ωB97M-V's rate for single molecules is 7.4 times too slow."], "log10 of the calculated channels' forward rate per second at 200, 300 and 400 °C": {"ωB97M-V": [-13.9, -9.4, -6.3], "PBE0-D3(BJ)": [-14.8, -10.2, -6.9], "r²SCAN-D4": [-15.2, -10.5, -7.2], "ωB97M(2)": [-14.9, -10.2, -7.0], "CCSD(T)": [-14.4, -9.8, -6.7]}}}}, "simulated_growth": {"about": "Simulated every 25 °C. Growth is the metal's atoms a nm² in the last cycle, and counts from 0.15. It's unlimited, as in chemical vapour deposition, if it's over 30 or if a dose of the precursor by itself still deposits over a quarter as much after 200 to 1,900 s of it, on the shared steps, which lack any traps or routes that this cycle's add. That deposit may then still be changing, by tenfold or more. What one reactant deposits otherwise is named at about that share, and etching is a net loss of the metal. Such rates assume an endless supply of gas. Self-limited growth needn't be saturated, since the cycle may clear the residues that stop a reactant by itself. A window is where growth is self-limited, the metal's share of the deposit is within 9 at.% of the film's, the precursor doesn't go on depositing with its residues, and no foreign solid is named. One is named only if it's favoured at the end of every dose (in unlimited growth, of the precursor's), among the elements and the incomplete set of compounds, nearly all binary, that were calculated. The face also has to hold over one atom a nm² of each of its foreign elements, even if only in whole ligands, so a solid may be favoured within a window too. Of several, the one that gains most for each of its atoms is named, though another may be more stable. Where the cycles swing, and no solid passes that test in all of them, one that passes it in over half of them is named. All four functionals put every checked deposition from a halide, a carbonyl or RuO4 too far uphill, by about half of its enthalpy's mean size, so a lack of growth, or etching, may be false even where they agree.", "doubt": "Its outcome depends on steps whose tops weren't found. Published ALD with this precursor runs at 80 to 175 °C, so any deposition by itself there, and the unlimited growth that follows from it, are probably false. As the precursor lands, a ligand already lets go of much of its hold on the metal, so its binding includes that, and its first barriers aren't those of the whole molecule. Whether a search finds such a form is partly chance, and can make similar precursors' binding differ by over 2 eV. The precursor's carbon has no sink in the model's main runs, so any that stays shuts the face, and limits the growth by assumption. A lack of deposition by the precursor alone, or a window's upper end, is therefore no sign that it's stable. In the other limit, if its carbon can also become graphite with no barrier, which may be too easy, the precursor alone first goes on depositing at 50 °C in rev-vdW-DF2. Only bare C atoms and chains become graphite, so any other fragments can jam the face, and delay that by over 100 K.", "rev-vdW-DF2": {"outcomes": {"50 to 650 °C": "unlimited growth, with solid Si favoured"}, "°C": [100, 150, 200, 250, 300, 350, 400], "Cu in a cycle": [1000, 2500, 14000, 65000, 130000, 130000, 120000], "Cu from the precursor alone, with no sink for its carbon": [1000, 2500, 14000, 65000, 130000, 130000, 120000], "Cu from the precursor alone, if its residues can form solids, and its carbon graphite, with no barrier": [1000, 2500, 14000, 65000, 130000, 130000, 120000], "C left in broken ligands by its first dose": [0, 0, 0, 0, 0, 0, 0]}, "r²SCAN+rVV10": {"outcomes": {"50 to 325 °C": "unlimited growth, with solid Si favoured", "350 to 625 °C": "unlimited growth, with solid SiC favoured", "650 °C": "unlimited growth, with solid Si favoured"}, "°C": [100, 150, 200, 250, 300, 350, 400], "Cu in a cycle": [330, 680, 5400, 22000, 82000, 130000, 120000], "Cu from the precursor alone, with no sink for its carbon": [330, 760, 5400, 22000, 82000, 130000, 120000], "Cu from the precursor alone, if its residues can form solids, and its carbon graphite, with no barrier": [330, 760, 5400, 22000, 82000, 130000, 120000], "C left in broken ligands by its first dose": [0, 0.13, 0.042, 0.024, 0.014, 0.0089, 0.43]}, "optB88-vdW": {"outcomes": {"50 to 650 °C": "unlimited growth, with solid Si favoured"}, "°C": [100, 150, 200, 250, 300, 350, 400], "Cu in a cycle": [88, 910, 8300, 38000, 120000, 130000, 120000], "Cu from the precursor alone, with no sink for its carbon": [88, 910, 8300, 38000, 120000, 130000, 120000], "Cu from the precursor alone, if its residues can form solids, and its carbon graphite, with no barrier": [88, 910, 8300, 38000, 120000, 130000, 120000], "C left in broken ligands by its first dose": [0, 0, 0, 0, 0, 0, 0]}, "RPBE": {"outcomes": {"50 to 100 °C": "no growth of Cu, with solid Cu15Si4 favoured", "125 to 650 °C": "no growth of Cu, with solid Si favoured"}, "°C": [100, 150, 200, 250, 300, 350, 400], "Cu in a cycle": [0, 0, 0, 0, 0, 0, 0], "Cu from the precursor alone, with no sink for its carbon": [0, 0, 0, 0, 0, 0, 0], "Cu from the precursor alone, if its residues can form solids, and its carbon graphite, with no barrier": [0, 0, 0, 0, 0, 0, 0], "C left in broken ligands by its first dose": [0, 0, 0, 0, 0, 0, 0], "at_400_°C_where_the_cycles_give_no_growth": {"left_on_each_nm2": {"Si*": 14}, "most_limiting_step": "Cu(dmap)2* → Cu(dmap)* + dmap*, in the dose and purge of Cu(dmap)2. Its barrier on the bare face is 0.59 eV. Made ten times faster both ways, it raises the growth a few cycles later from 2.9e-06 to 2.1e-05, the most of 12 tried that pile up no residue. Over the last 20 of 200 more cycles the mean growth is 2.1e-05 with that haste, and 2.9e-06 without."}}, "rev-vdW-DF2, if every adsorbate crowds every other": {"50 to 650 °C": "no growth of Cu, with solid Si favoured"}}, "one_simulated_cycle": {"about": "Cycle 20 of rev-vdW-DF2's simulation at 50 °C, on each nm². Only the largest amounts are given.", "doses": [{"dose": "Cu(dmap)2", "gases_given_off_less_taken_up": {"CH3N(CH3)CH2C(CH3)O(g)": 2600, "Cu(dmap)2(g)": -1600, "H2(g)": 1100, "Hdmap(g)": 490}, "left_after_its_purge": {"Si*": 14, "dmap*": 2.0, "H*": 0.87}}, {"dose": "SiH4", "gases_given_off_less_taken_up": {"H2(g)": 0.4, "CH3N(CH3)CH2C(CH3)O(g)": 0.24}, "left_after_its_purge": {"Si*": 14, "dmap*": 1.8, "H*": 0.31}}]}, "simulated_window_up_to_400_°C": {"rev-vdW-DF2": "none", "r²SCAN+rVV10": "none", "optB88-vdW": "none", "RPBE": "none", "agreement": "No functional has one.", "rev-vdW-DF2, if every adsorbate crowds every other": "none", "rev-vdW-DF2, if the steps whose tops weren't found have no barrier": "none"}}